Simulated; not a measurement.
{"formula": "LaFe2Al2B", "space_group": "P4/mmm", "property": "magnetic ordering temperature, exchange couplings and magnons", "method": {"name": "r²SCAN linear response, with a classical Monte Carlo", "program": "The DFT code and UppASD 6.0.2"}, "notes": ["The spins are turned slightly, with all the electrons free to relax, and the energy is mapped on E = −Σ J e·e over pairs of unit vectors, so a positive J favours parallel spins.", "The model leaves out anisotropy, which can hold a collinear order against a small gain.", "The Curie–Weiss temperature is much rougher than an ordering temperature, and can have the wrong sign where couplings compete.", "A coupling's neighbours are the number of such pairs that an atom of its first site has, on average.", "The remaining notes are on the crystal's structure and ground state.", "r²SCAN puts the magnetic metals Cr, Fe and Co too low in energy beside many of their compounds, so one that has been made can seem unstable, most of all where that element is among its competing phases.", "r²SCAN can give a metal moments that are too large, or that the real one lacks, and can choose the wrong order."], "caution": "Some of these results are doubtful; see the notes after them.", "values": {"neel_temperature_K": null, "mean_field_temperature_K": null, "curie_weiss_temperature_K": -67, "model_keeps_the_order": false, "magnon_bandwidth_meV": null, "mean_spins_with_what_they_induce_μB": {"Fe": 1.87}, "chief_couplings": [{"pair": "Fe–Fe", "distance_Å": 2.87, "neighbours": 2, "spins": "parallel", "J_meV": 64.4}, {"pair": "Fe–Fe", "distance_Å": 2.87, "neighbours": 2, "spins": "opposed", "J_meV": -60.9}, {"pair": "Fe–Fe", "distance_Å": 4.06, "neighbours": 2, "spins": "opposed", "J_meV": -19.5}, {"pair": "Fe–Fe", "distance_Å": 4.06, "neighbours": 2, "spins": "opposed", "J_meV": 6.2}, {"pair": "Fe–Fe", "distance_Å": 5.75, "neighbours": 2, "spins": "parallel", "J_meV": 3.2}, {"pair": "Fe–Fe", "distance_Å": 5.75, "neighbours": 2, "spins": "parallel", "J_meV": 0.9}, {"pair": "Fe–Fe", "distance_Å": 6.45, "neighbours": 4, "spins": "opposed", "J_meV": -1.7}, {"pair": "Fe–Fe", "distance_Å": 6.45, "neighbours": 4, "spins": "parallel", "J_meV": -0.5}, {"pair": "Fe–Fe", "distance_Å": 7.06, "neighbours": 4, "spins": "opposed", "J_meV": -3.8}, {"pair": "Fe–Fe", "distance_Å": 7.06, "neighbours": 4, "spins": "opposed", "J_meV": 1.3}]}, "structure": {"cell": {"a": 4.063, "c": 5.776}, "sites": [["La", "1a", 0, 0, 0], ["Fe", "2e", 0, 0.5, 0.5], ["Al", "2h", 0.5, 0.5, 0.2507], ["B", "1b", 0, 0, 0.5]], "relaxed_in": "r²SCAN", "starting_structure": "a calculated one, made by putting other elements into a structure from the Materials Project or the Crystallography Open Database and relaxing it with the learned potential PET-OMat"}, "ground_state": {"method": "r²SCAN", "program": "dft", "energy_above_hull_meV_per_atom": 111, "magnetic_order": "antiferromagnetic"}, "notes_on_the_results": {"notes": ["In this calculation it is a metal.", "All of one atom's couplings add up to: Fe +309 meV. In such a sum each counts as positive where it favours this order. The model fades them out between 12 and 24 Å, and each sum is of the faded ones, though the chief couplings are given whole. Pairs that the crystal's symmetry relates have different couplings in this order, which no Heisenberg model on a rigid lattice would give. One cause may be that the order strains the cell, so that the pairs' lengths differ from those listed by up to 0.06 Å. The couplings are therefore averaged for all but the magnons, and then add up to: Fe +61.7 meV. In the model, parallel spins lie 40 meV per spin above this order, with the structure held.", "Cooled in UppASD, the model ends in another collinear order, 3.5 meV per spin below this order. That gain is 10.3% of the cooled state's energy. In that state the Fe–Fe pairs at 4.06 Å that are opposed in this order have a mean cosine of 0.00, and the Fe–Fe pairs at 7.06 Å that are opposed in this order have a mean cosine of 0.00.", "In a classical Monte Carlo (UppASD) the cooled state orders at 197 K, against 266 K in mean field. Since that state isn't the collinear order that was calculated, neither of its temperatures is given as a value. Couplings from small turns may not hold so far from the calculated order, so they suggest only that turning some spins would lower it.", "The response is on a k-mesh of 432 points, with a smearing of 0.1 eV.", "A metal's distant couplings converge slowly. In our test on 142 metals of up to 16 atoms, by the force theorem, a k-mesh 1.5 times as fine, with the couplings faded out by 36 Å, changed the mean-field temperature by a median 1%. It changed those stiffnesses and magnon speeds that we would give as values by a median 3%, and one in ten by over 14%, and it reversed the order's stability against small turns in 9 of the metals.", "The remaining notes are on the crystal's structure and ground state.", "In its magnetic order, a distortion strains the crystal by up to 1.0%, which is averaged out in the structure that is given."]}, "run_times": {"this_property": ["r²SCAN single point (12 atoms, 96 k-points, spin-polarised, light settings): 12 s on 4 vCPUs (AMD EPYC).", "r²SCAN single point with exchange couplings (12 atoms, 432 k-points, spin-polarised): 24 min on 8 vCPUs (Intel Xeon).", "UppASD, classical Heisenberg Monte Carlo temperature scan with the model's ground state and spin waves (4 spins and 2,456 couplings per cell, supercells of some thousands of spins): 8.1 min on 4 vCPUs (Intel Xeon).", "Together these used 3.7 vCPU-hours."]}}